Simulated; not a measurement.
{"formula": "YbAs", "space_group": "Fm-3m", "property": "the band gap in LAK, TASK, mTASK or HLE17, semilocal stand-ins for a hybrid", "method": {"name": "a meta-GGA made for gaps, starting from the crystal as relaxed in r²SCAN", "program": "VASP 6.6.1", "settings": {"functional": "mTASK"}, "in_general": "Each meta-GGA is self-consistent on the ground state's structure and magnetic order, without spin–orbit coupling. Against measured gaps, our mean signed errors for s–p semiconductors and for insulators over 4.5 eV were: TASK +0.1 and −0.5 eV, mTASK +0.4 and +0.5, LAK −0.2 and −2.4, HLE17 −0.3 and −1.7, and r²SCAN −0.6 and −2.5. All were low for oxides with empty d shells, and TASK averaged −0.7 in oxides and fluorides. VASP gives the levels, and our own scripts find the band edges. Any check in GPAW calls Libxc through a wrapper of our own for LAK and HLE17, and makes some of its PAW files afresh."}, "structure": {"cell": {"a": 5.777}, "sites": [["Yb", "4a", 0, 0, 0], ["As", "4b", 0.5, 0.5, 0.5]], "relaxed_in": "r²SCAN", "starting_structure": "a measured one from the Crystallography Open Database"}, "values": {"band_gap_in_mTASK_in_eV": null, "excess_of_the_least_direct_gap_over_the_band_gap_in_mTASK_in_eV": null}, "notes_on_the_results": {"notes": ["Band gap in mTASK, by VASP, on the structure and in the magnetic order that r²SCAN gave: not settled, since the electrons did not reach self-consistency. VASP's last run ended with a residual of 0.67 in the density, where under 0.02 is needed."]}, "run_times": {"this_calculation": ["VASP, mTASK ground state and band-edge search, including its r²SCAN start, with its SCF unconverged (4 atoms, 216 k-points, spin-polarised): 35 min on 16 vCPUs (AMD EPYC)."]}}